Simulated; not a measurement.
{"formula": "AgTaO3", "space_group": "P4/mbm", "property": "Seebeck coefficient against doping and temperature", "of": {"carriers": "holes"}, "method": {"name": "Boltzmann equation at a constant relaxation time, on HSE06's bands with spin–orbit coupling, as our own script fitted them to its levels and r²SCAN's", "program": "The DFT code and BoltzTraP2 26.3.1"}, "notes": ["BoltzTraP2 interpolated the bands from 329 k-points that symmetry leaves distinct, and misses further points near the edges by about 2 meV.", "Each mass is that of one parabolic band with as many holes and the same conductivity or Seebeck coefficient.", "The values without an axis are for grains of all orientations side by side.", "While one sign of carrier conducts, the coefficient depends on how the relaxation time changes with energy, and not on its length. The second set of values has scattering in proportion to the density of states, which in doped crystals missed measurements by more, nearly always falling short, and sometimes had the wrong sign.", "Doping only moves the Fermi level in the static crystal's bands, which is crude at 10²¹ per cm³. Phonon drag and polarons are left out, and whether the crystal can be so doped or so heated isn't calculated.", "The remaining notes are on the crystal's structure and ground state.", "r²SCAN puts Cu's and Ag's filled d levels too high, so such a compound's gap is typically 0.8 to 1.5 eV too narrow, and can close."], "caution": "Some of these results are doubtful; see the notes after them.", "structure": {"cell": {"a": 5.537, "c": 3.964}, "sites": [["Ag", "2c", 0, 0.5, 0.5], ["Ta", "2a", 0, 0, 0], ["O", "2b", 0, 0, 0.5], ["O", "4g", 0.2044, 0.7044, 0]], "relaxed_in": "r²SCAN", "starting_structure": "a calculated one from the Open Quantum Materials Database"}, "values": {"net_doping_per_cm3": [1e+18, 1e+19, 1e+20, 1e+21], "seebeck_coefficient_microvolt_per_K": {"300 K": [565, 369, 192, 128], "600 K": [758, 560, 369, 214], "900 K": [847, 649, 452, 266]}, "seebeck_coefficient_with_scattering_by_density_of_states_microvolt_per_K": {"300 K": [489, 293, 112, -15], "600 K": [617, 419, 226, 59], "900 K": [708, 510, 313, 129]}, "seebeck_coefficient_by_axis_microvolt_per_K": {"a": {"300 K": [565, 369, 192, 116], "600 K": [745, 547, 356, 200], "900 K": [838, 640, 443, 258]}, "c": {"300 K": [565, 369, 194, 143], "600 K": [773, 576, 385, 231], "900 K": [856, 658, 461, 273]}}, "conductivity_over_relaxation_time_1e18_per_ohm_m_s": {"300 K": [0.024, 0.24, 2.2, 15], "600 K": [0.015, 0.14, 1.4, 12], "900 K": [0.0096, 0.096, 0.95, 8.7]}, "conductivity_over_relaxation_time_by_axis_1e18_per_ohm_m_s": {"a": {"300 K": [0.021, 0.21, 1.9, 13], "600 K": [0.012, 0.12, 1.1, 9.2], "900 K": [0.0074, 0.074, 0.73, 6.6]}, "c": {"300 K": [0.031, 0.31, 2.9, 20], "600 K": [0.02, 0.2, 1.9, 17], "900 K": [0.014, 0.14, 1.4, 13]}}, "fermi_level_below_the_valence_band_top_eV": {"300 K": [-0.1, -0.04, 0.03, 0.13], "600 K": [-0.3, -0.18, -0.06, 0.08], "900 K": [-0.54, -0.36, -0.18, 0.0]}, "conductivity_mass_in_electron_masses": {"300 K": [1.2, 1.2, 1.3, 1.8], "600 K": [1.9, 1.9, 2.0, 2.4], "900 K": [2.9, 2.9, 3.0, 3.2]}, "seebeck_mass_in_electron_masses": {"300 K": [1.7, 1.8, 1.9, 4.9], "600 K": [3.9, 3.9, 4.1, 5.4], "900 K": [5.1, 5.2, 5.2, 5.5]}, "highest_power_factor_over_relaxation_time_1e10_W_per_m_K2_s": {"300 K": 25, "600 K": 54, "900 K": 61}, "doping_at_that_power_factor_per_cm3": {"300 K": 1e+21, "600 K": 1e+21, "900 K": 1e+21}, "seebeck_coefficient_at_that_power_factor_microvolt_per_K": {"300 K": 128, "600 K": 214, "900 K": 266}, "gap_of_these_bands_eV": 3.13}, "ground_state": {"method": "r²SCAN", "program": "dft", "energy_above_hull_meV_per_atom": 2, "magnetic_order": "none"}, "notes_on_the_results": {"notes": ["The bands are r²SCAN's, corrected by a fit to HSE06's own levels at 39 k-points. Near the edges the fit misses a point that is left out of it by about 3 meV, on average.", "The bands have a gap of 3.13 eV, against a gap of 2.02 eV in r²SCAN with spin–orbit coupling.", "Within 0.3 eV of their top, the valence bands have maxima at M (one valley, shared by 2 bands), at A (one valley, shared by 2 bands, 0.14 eV lower), at a point near k = (0.33, 0, 0.26) (8 valleys, 0.17 eV lower), at a point near k = (0.5, 0, 0.25) (4 valleys, 0.20 eV lower) and further off at other points. Here k is in the reciprocal axes of the conventional cell. Valleys with a barrier of under 15 meV between them count as one.", "The highest power factor is sought among the dopings of 10¹⁷ to 10²¹ per cm³ that give the coefficient the carriers' own sign, and leave the Fermi level within 0.5 eV of the gap. At 300, 600 and 900 K it is still rising at one of those limits."], "on_the_method": {"known_error": "In our only tests with gaps over 1 eV in r²SCAN, on three oxides and TiCoSb, whose gaps reach 2.2 eV, it fell short of all 14 measured coefficients, typically by a third."}}, "run_times": {"this_property": ["r²SCAN+SOC single point with band energies, 5 runs (10 atoms, 72 k-points): from 10 s (bands at 42 k-points) to 19 s (bands at 141 k-points) on 16 vCPUs (AMD EPYC), summing to 69 s.", "r²SCAN+SOC single point with band energies, 3 runs (10 atoms, 72 k-points): from 13 s (bands at 5 k-points) to 15 s (bands at 9 k-points) on 4 vCPUs (AMD EPYC), summing to 42 s.", "Gaussian-process model of a hybrid's correction to the bands, 3 runs: 3 s each on 4 vCPUs (AMD EPYC), summing to 9 s.", "HSE06+SOC single point with band energies, 2 runs (10 atoms, 45 k-points, light settings): 68 s (bands at 12 k-points) and 69 s (bands at 18 k-points) on 16 vCPUs (AMD EPYC).", "BoltzTraP2, band interpolation and Boltzmann transport (10 atoms, 10 bands, 329 irreducible k-points): 20 s on 4 vCPUs (AMD EPYC).", "BoltzTraP2, band interpolation and search for valleys (10 atoms, 10 bands, 329 irreducible k-points): 18 s on 4 vCPUs (AMD EPYC).", "Together these used 61 vCPU-minutes."]}}